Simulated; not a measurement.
{"step": "CH3CO* → CH2CO* + H*", "face": "Ru(0001)", "about": "Part of a network of reactions for the thermal atomic layer deposition of Ru on itself. The slab was cut from the crystal at rev-vdW-DF2's lattice (a = 2.711, c = 4.276 Å), and is 6.4 Å thick, with its lowest 50% of atoms held. In rev-vdW-DF2's tests of this slab with Cl, CO and an adatom, a finer k-mesh than the energies' moved an energy of adsorption by up to 0.01 eV (0.5%), a wider cell (where the site was the same) by 0.01 eV (0.6%), and more held layers by 0.07 eV (3.3%), where the percentages are of those energies' mean size.", "method": "Plane-wave PAW DFT in our DFT code. rev-vdW-DF2 made the structures and vibrations, from starts that learned potentials proposed, and r²SCAN+rVV10, optB88-vdW and RPBE are single points on those structures. optB88-vdW is close kin to rev-vdW-DF2, so their agreement shows little, and RPBE has no dispersion, so it binds large fragments too weakly. A star marks what is adsorbed. Each fragment is alone in its cell on a clean face, where a film that grows is crowded and rough. Energies are electronic, with no zero-point energy unless they say so. The slab is Ru64, with its lowest 32 atoms held, in a cell of 1.02 nm² by 22.5 Å, with a dipole correction. Its k-mesh is 2×2 shifted for structures and 3×3 shifted for energies, which are extrapolated from a Gaussian smearing of 0.2 eV. Each energy had a search for lower electronic states. rev-vdW-DF2's also tested for a magnet, and the other methods have spin only where it found one. Wavenumbers are with the slab held still, so by the reduced mass the stretch of a bond to one of its atoms is too low, by up to about half where that atom is much the lighter. Reactants and products are each at their lowest found, and apart, from runs that aren't among those timed here. Atoms count as bonded within 1.22 times the sum of their covalent radii plus 0.1 Å, and hollows of different stacking aren't told apart.", "search": "The learned potential PET-MAD began 18 scans and 40 guesses with the bonds half made, and refined the lowest, which it also tried at 24 other places. Another learned potential climbed from 32 copies of the lowest tops. DFT tried 2 of the lowest paths, and a lower one may exist. Moves between sites and conformers are taken to be faster than the step. One calculator jumped between all these structures, which is the likely cause of any warning on its trajectory's energy.", "known_errors": ["Against 15 barriers of small molecules on Ru, Rh, Ir and NiAl, derived from measurements (three are those of functionals that match molecular beams, one of them RPBE), the mean absolute error was 0.41 eV (46% of the mean size) in rev-vdW-DF2, 0.50 (55%) in r²SCAN+rVV10, 0.35 (39%) in optB88-vdW and 0.16 (18%) in RPBE. On average rev-vdW-DF2 put the 7 from the gas 0.56 eV (77%) too low, the 5 splittings on the surface 0.29 eV (31%) too low and the 3 recombinations 0.28 eV (22%) too high. In rev-vdW-DF2, 29 differences between them of over 0.2 eV (0.87 on average) were 58% off, and 86% had the right sign. So rev-vdW-DF2 missed our pass mark (0.2 eV and 25%, with differences under 50% off and 85% right in sign). RPBE met it. Trends between faces are barely tested. No measured case had a halogen, a precursor or a large ligand, or was on Mo or a silicide.", "A random 162 steps were searched again on PET-MAD alone, about three times as hard and from another seed. In rev-vdW-DF2 its top was over 0.1 eV lower (about 14% of a typical barrier) in 24, and that much higher in 11. Only 10 of the lower ones were converged saddles that lead to the products, and those were at most 0.5 eV lower.", "As a test of the program alone, VASP made r²SCAN+rVV10 single points on the same structures for 1099 steps of smaller fragments without spin. Its barriers differed from our DFT code's by a mean 0.004 eV (0.6% of their mean size), and by at most 0.03."], "outcome": "The top is a saddle that was converged on DFT's forces, with a negative curvature along its mode. DFT relaxations from its two sides gave the structures before and after it. Those could stop at 0.05 eV/Å, so either may be a shelf and no true minimum.", "top_above_the_reactants_eV": {"rev-vdW-DF2": 0.43, "r²SCAN+rVV10": 0.38, "optB88-vdW": 0.56, "RPBE": 0.69, "range": "0.31 eV, 60% of their mean size (0.18 eV without RPBE)"}, "reaction_energy_eV": {"rev-vdW-DF2": -0.22, "r²SCAN+rVV10": -0.32, "optB88-vdW": -0.09, "RPBE": 0.07, "range": "0.39 eV, 223% of their mean size (0.23 eV without RPBE)", "signs": "differ, but only by RPBE's"}, "rates": {"about": "By transition-state theory, at kT/h over the highest in free energy of the top and the two sides, with no tunnelling, diffusion or count of equivalent paths. Where two fragments meet, a constant is per site, and is to be multiplied by both coverages. The adsorbate's atoms vibrate harmonically on a rigid slab, with imaginary modes and those under 50 cm⁻¹ raised to that, which understates the entropy of what is loosely bound.", "°C": [200, 300, 400], "forward": {"rev-vdW-DF2_zero_point_change_to_the_top_eV": -0.15, "rev-vdW-DF2_prefactor_over_the_top_at_300_°C_per_s": "4.9e+11", "log10_rate_constant_per_s": {"rev-vdW-DF2": [8.7, 9.2, 9.6], "r²SCAN+rVV10": [9.2, 9.7, 10.0], "optB88-vdW": [7.3, 8.1, 8.6], "RPBE": [5.9, 6.9, 7.7], "range": [3.3, 2.8, 2.3], "range_without_RPBE": [1.9, 1.6, 1.4]}}, "backward": {"rev-vdW-DF2_zero_point_change_to_the_top_eV": -0.01, "rev-vdW-DF2_prefactor_over_the_top_at_300_°C_per_s": "1.1e+13", "log10_rate_constant_per_s": {"rev-vdW-DF2": [6.1, 7.3, 8.2], "r²SCAN+rVV10": [5.6, 6.9, 7.9], "optB88-vdW": [6.0, 7.3, 8.2], "RPBE": [6.5, 7.6, 8.5], "range": [0.9, 0.7, 0.6], "range_without_RPBE": [0.5, 0.4, 0.3]}}}, "in_rev-vdW-DF2": {"apart": {"CH3CO*": "C to 1 Ru; O to 1 Ru", "CH2CO*": "C to 1 Ru; C to 3 Ru; O to 1 Ru", "H*": "H to 3 Ru"}, "along_the_path": {"before": {"eV_against_the_top_on_the_structures_mesh": -0.18, "parting_C1–H2_Å": 1.16, "bonded": "C to 1 Ru; H to 1 Ru; C to 3 Ru; O to 1 Ru"}, "top": {"eV_against_the_top_on_the_structures_mesh": 0.0, "parting_C1–H2_Å": 1.53, "bonded": "C to 1 Ru; H to 1 Ru; C to 3 Ru; O to 1 Ru"}, "after": {"eV_against_the_top_on_the_structures_mesh": -0.51, "parting_C1–H2_Å": 2.46, "bonded": "C to 1 Ru; H to 3 Ru; C to 3 Ru; O to 1 Ru"}}, "at_the_top": {"bonds_to_the_slab_Å": {"C1–Ru(s)": [2.29], "H2–Ru(s)": [1.7], "C5–Ru(s)": [2.08, 2.26, 2.45], "O6–Ru(s)": [2.05]}, "own_bonds_Å": {"C1–H3": 1.1, "C1–H4": 1.09, "C1–C5": 1.46, "C5–O6": 1.32}, "bader_charge_e": -0.62, "bader_charges_e": {"C1": -0.1, "H2": -0.04, "H3": 0.07, "H4": 0.06, "C5": 0.4, "O6": -1.01}, "work_function_eV": {"clean": 5.3, "with_it": 5.01}, "d_band_centre_of_the_bonded_atoms_when_clean_eV": -1.46, "largest_move_of_a_slab_atom_Å": 0.12, "wavenumbers_cm-1": "890i 128 186 196 277 360 374 477 589 866 968 1050 1088 1226 1390 1726 2975 3066", "structure_Å": "C1 0.00 0.00 2.32; H2 1.28 -0.33 1.54; H3 0.56 0.52 3.12; H4 -0.28 -1.03 2.57; C5 -1.00 0.82 1.66; O6 -1.06 2.10 1.98; Ru(s) 0.53 0.21 0.11; Ru(s) -2.22 0.22 0.08; Ru(s) -0.87 2.64 0.01"}}, "run_times": ["a search for a fragment's poses with the learned potential PET-MAD (70 atoms): 197 s on 16 vCPUs (AMD EPYC).", "a search for a step's saddles with the learned potential PET-MAD (70 atoms): 864 s on 16 vCPUs (AMD EPYC).", "rev-vdW-DF2 search for a saddle and its ends in our DFT code, with the learned potential PET-MAD choosing the steps (70 atoms): 563 s on 16 vCPUs (AMD EPYC).", "rev-vdW-DF2 relaxation of a slab in our DFT code (64 atoms): 29 s on 16 vCPUs (AMD EPYC).", "rev-vdW-DF2 single point on a slab in our DFT code, with a search for lower electronic states, 3 runs (64 to 70 atoms): 16 to 310 s each on 16 vCPUs (AMD EPYC).", "r²SCAN+rVV10 single point on a slab in our DFT code, with a search for lower electronic states, 2 runs (64 to 70 atoms): 130 to 181 s each on 16 vCPUs (AMD EPYC).", "optB88-vdW single point on a slab in our DFT code, with a search for lower electronic states, 2 runs (64 to 70 atoms): 32 to 69 s each on 16 vCPUs (AMD EPYC).", "RPBE single point on a slab in our DFT code, with a search for lower electronic states, 2 runs (64 to 70 atoms): 24 to 35 s each on 16 vCPUs (AMD EPYC).", "searches for saddles and their ends with a learned potential, and not DFT (70 atoms): 13 s on one shared H100.", "rev-vdW-DF2 force constants of an adsorbate by finite differences in our DFT code (70 atoms): 386 s on 16 vCPUs (AMD EPYC)."]}